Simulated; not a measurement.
{"formula": "CaLaFeMoO6", "space_group": "Pc", "property": "relaxed structure and formation energy", "method": {"name": "r²SCAN+U (U = 2.5 eV on Fe and 2.7 eV on Mo)", "program": "dft", "known_error": "On oxides and halides with a U in our tests, it missed measured formation enthalpies by 0.03 eV per atom and volumes by 1% on average. Its competing phases and elements may have used any of our builds. Put on one zero, their energies agreed within 0.13 meV per atom in nine of ten, but about one magnetic run in fifty ended in another state."}, "notes": ["A learned potential took the relaxation's first steps, and DFT finished it. No distortion of lower symmetry was looked for, except any that an order of spins or orbitals brings, so the crystal may be unstable against one.", "The hull is built from a list of measured and predicted phases of these elements, in the same method. Most of those were relaxed by a learned potential and then loosely by DFT, which in a few left the potential's cell as it was.", "The energies of the metals with a U, and of O₂, F₂ and Cl₂, each have a shift that is fitted to measured formation enthalpies.", "A label such as O1 counts that element's sites, in the structure's order.", "The formation energy is relative to fcc Ca, double hcp La, Fe's fitted energy, Mo's fitted energy and O₂'s fitted energy.", "Our list of phases has no other structure of this formula, so none was compared.", "The relaxed crystal is itself among the listed phases, one from the Materials Project.", "The gap in r²SCAN+U may be too narrow, but a U on Mo or W can also open a gap in a crystal that is really a metal.", "r²SCAN+U can choose the wrong magnetic order, or give one to a crystal that really has none."], "caution": "Some of these results are doubtful; see the notes after them.", "structure": {"cell": {"a": 5.534, "b": 5.641, "c": 9.513, "beta": 124.9}, "sites": [["Ca", "2a", 0, 0.2004, 0], ["La", "2a", 0.4712, 0.2892, 0.4962], ["Fe", "2a", 0.2345, 0.2504, 0.7492], ["Mo", "2a", 0.7338, 0.2493, 0.2478], ["O", "2a", 0.0776, 0.0343, 0.2958], ["O", "2a", 0.3837, 0.4596, 0.1993], ["O", "2a", 0.4875, 0.0373, 0.7067], ["O", "2a", 0.578, 0.2699, 1.0005], ["O", "2a", 0.9038, 0.2242, 0.498], ["O", "2a", 0.9796, 0.4588, 0.7949]], "relaxed_in": "r²SCAN+U (U = 2.5 eV on Fe and 2.7 eV on Mo)", "before_relaxation": {"source": "a calculated one from the Materials Project", "space_group": "Pc", "cell": {"a": 5.605, "b": 5.696, "c": 9.633, "beta": 124.81}, "sites": [["Ca", "2a", 0, 0.2034, 0], ["La", "2a", 0.4704, 0.2897, 0.4971], ["Fe", "2a", 0.2345, 0.2497, 0.7498], ["Mo", "2a", 0.7339, 0.2492, 0.2483], ["O", "2a", 0.0826, 0.0327, 0.3003], ["O", "2a", 0.3809, 0.4631, 0.197], ["O", "2a", 0.4812, 0.0378, 0.7048], ["O", "2a", 0.5783, 0.2728, 0.9992], ["O", "2a", 0.8998, 0.2224, 0.4999], ["O", "2a", 0.9863, 0.4596, 0.7965]]}}, "values": {"formation_energy_eV_per_atom": -2.725, "energy_above_hull_meV_per_atom": 17, "band_gap_eV": 0.97, "gap_is_direct": false, "least_direct_gap_eV": 1.07, "density_g_per_cm3": 5.82, "volume_Å3_per_atom": 12.18, "magnetic_order": "ferrimagnetic", "kind_of_order_is_decided_in_this_method": true, "net_moment_μB_per_formula_unit": 3.0, "dimensions_of_bonding": 3, "is_polar": true, "nearest_neighbours_Å": {"Fe–O": 1.99, "Mo–O": 1.99, "Ca–O": 2.37, "La–O": 2.39}, "neighbours": {"Ca": "8 O at 2.37 to 2.76 Å [2 more O at 3.22 to 3.29 Å]", "La": "8 O at 2.39 to 2.79 Å [2 more O at 3.17 to 3.20 Å]", "Fe": "6 O at 1.99 to 2.06 Å [FeO₆ octahedron]", "Mo": "6 O at 1.99 to 2.09 Å [MoO₆ octahedron]", "O1 and O3": "1 Fe at 1.99 to 2.05 Å, 1 Mo at 2.00 to 2.08 Å (Fe–O–Mo 152 to 154°), 1 La at 2.39 to 2.41 Å and 2 Ca at 2.58 to 2.76 Å", "O2 and O6": "1 Fe at 2.01 to 2.06 Å, 1 Mo at 2.02 to 2.09 Å (Fe–O–Mo 150 to 151°), 1 Ca at 2.37 to 2.39 Å and 2 La at 2.65 to 2.79 Å", "O4 and O5": "1 Mo at 1.99 to 2.00 Å, 1 Fe at 2.02 to 2.03 Å (Mo–O–Fe 150 to 153°), 1 Ca at 2.37 to 2.45 Å and 1 La at 2.41 to 2.55 Å"}, "shortest_distances_of_other_pairs_Å": {"Ca–Fe": 3.2, "Ca–Mo": 3.21, "La–Fe": 3.23, "La–Mo": 3.26, "Ca–La": 3.81, "Fe–Mo": 3.89}, "lowest_mixture_of_other_formulas": [{"formula": "CaMoO3", "space_group": "P2_1/c", "share_of_atoms": 0.5, "formation_energy_eV_per_atom": -2.637, "structure_is_from": "the Materials Project"}, {"formula": "LaFeO3", "space_group": "Pnma", "share_of_atoms": 0.5, "formation_energy_eV_per_atom": -2.848, "structure_is_from": "the Materials Project"}], "energy_above_that_mixture_meV_per_atom": 17}, "notes_on_the_results": {"notes": ["Through its 8 O, Ca shares faces with 1 Fe and 1 Mo, edges with 4 La, 2 Fe and 2 Mo, and corners with 4 Ca, 2 La, 1 Fe and 1 Mo. Through its 8 O, La shares faces with 1 Fe and 1 Mo, edges with 4 Ca, 2 Fe and 2 Mo, and corners with 2 Ca, 4 La, 1 Fe and 1 Mo. Through its 6 O, Fe shares faces with 1 Ca and 1 La, edges with 2 Ca and 2 La, and corners with 1 Ca, 1 La and 6 Mo. Through its 6 O, Mo shares faces with 1 Ca and 1 La, edges with 2 Ca and 2 La, and corners with 1 Ca, 1 La and 6 Fe.", "Occupations of the d shells' natural orbitals, out of 1 for each spin, with U = 2.5 eV on Fe and 2.7 eV on Mo: Fe, majority 1.00 × 3, 0.99 × 2 and minority 0.26, 0.23, 0.14, 0.11, 0.10; Mo, majority 0.96, 0.94, 0.37, 0.33, 0.30 and minority 0.35, 0.33, 0.23, 0.19, 0.18.", "The electrons with a U may settle in several states, and this is the lowest that a search found in this cell.", "The band gap is indirect, from a point near k = (0.5, 0.4, 0) to Γ. Both edges of the gap belong to the minority spin. The least direct gap within one spin lies at a point near k = (0.5, 0.44, 0). Here k is in the reciprocal axes of the conventional cell."]}, "run_times": {"relaxation_and_ground_state": ["The learned potential PET-OMat, first guess at the structure, which DFT may not use (20 atoms): 17 s on 4 vCPUs (Intel Xeon).", "r²SCAN+U single point, 12 runs: from 24 s (20 atoms, 36 k-points, spin-polarised) to 2.8 min (20 atoms, 192 k-points, spin-polarised) on 4 vCPUs, summing to 13 min.", "r²SCAN+U single point (20 atoms, 36 k-points, spin-polarised): 4 s on one H100 GPU.", "r²SCAN+U single point, 24 runs (spin-polarised, light settings): from 15 s (20 atoms, 72 k-points) to 80 s (40 atoms, 48 k-points) on 16 vCPUs, summing to 15 min.", "r²SCAN+U search for the lowest filling of the orbitals, 2 runs (20 atoms, 12 k-points, spin-polarised, light settings): 27 s to 8.2 min each on 4 vCPUs.", "r²SCAN+U relaxation, 2 runs (20 atoms, spin-polarised): 86 s (36 k-points, 6 steps) and 3.2 min (72 k-points, 7 steps) on 4 vCPUs (Intel Xeon).", "r²SCAN+U relaxation (40 atoms, 18 k-points, spin-polarised, 6 steps): 70 s on 16 vCPUs (AMD EPYC).", "r²SCAN+U single point with band energies, 3 runs (20 atoms, 150 k-points, spin-polarised): from 37 s (bands at 28 k-points) to 79 s (bands at 165 k-points) on 16 vCPUs (AMD EPYC), summing to 2.6 min.", "Together these used 6.9 vCPU-hours and 4 s of an H100."]}}